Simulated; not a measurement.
{"formula": "Sr3AsP2", "space_group": "P-62m", "property": "relaxed structure and formation energy", "method": {"name": "r²SCAN+rVV10", "program": "dft", "known_error": "On compounds with a large volume per atom in our tests, it missed measured formation enthalpies by 0.06 eV per atom and volumes by 1.7% on average. Its competing phases and elements may have used one too. Put on one zero, their energies agreed within 0.13 meV per atom in nine of ten, but about one magnetic run in fifty ended in another state."}, "notes": ["A learned potential took the relaxation's first steps, and DFT finished it. No distortion of lower symmetry was looked for, except any that an order of spins or orbitals brings, so the crystal may be unstable against one.", "The hull is built from a list of measured and predicted phases of these elements, in the same method. Most of those were relaxed by a learned potential and then loosely by DFT, which in a few left the potential's cell as it was.", "A label such as Sr1 counts that element's sites, in the structure's order.", "Our list of phases has no other structure of this formula, so none was compared."], "caution": "Some of these results are doubtful; see the notes after them.", "structure": {"cell": {"a": 8.134, "c": 6.074}, "sites": [["Sr", "3f", 0.3138, 0, 0], ["Sr", "3g", 0.6378, 0, 0.5], ["As", "2e", 0, 0, 0.2967], ["P", "4h", "1/3", "2/3", 0.1918]], "relaxed_in": "r²SCAN+rVV10", "before_relaxation": {"source": "a calculated one from the Open Quantum Materials Database", "space_group": "P-62m", "cell": {"a": 8.187, "c": 6.085}, "sites": [["Sr", "3f", 0.3155, 0, 0], ["Sr", "3g", 0.6381, 0, 0.5], ["As", "2e", 0, 0, 0.2942], ["P", "4h", "1/3", "2/3", 0.1922]]}}, "values": {"formation_energy_eV_per_atom": -1.262, "energy_above_hull_meV_per_atom": 10, "cohesive_energy_eV_per_atom": 3.93, "band_gap_eV": 0.67, "gap_is_direct": false, "least_direct_gap_eV": 1.35, "density_g_per_cm3": 3.82, "volume_Å3_per_atom": 29.0, "magnetic_order": "none", "dimensions_of_bonding": 3, "is_polar": false, "nearest_neighbours_Å": {"P–P": 2.33, "As–As": 2.47, "Sr–P": 3.03, "Sr–As": 3.12}, "neighbours": {"Sr1": "4 P at 3.03 Å and 2 As at 3.12 Å", "Sr2": "2 As at 3.19 Å and 4 P at 3.21 Å", "As": "1 As at 2.47 Å and 6 Sr (3 at 3.12 and 3 at 3.19 Å)", "P": "1 P at 2.33 Å and 6 Sr (3 at 3.03 and 3 at 3.21 Å)"}, "lowest_mixture_of_other_formulas": [{"formula": "SrP", "space_group": "P-62m", "share_of_atoms": 0.667, "formation_energy_eV_per_atom": -1.258, "structure_is_from": "the Materials Project"}, {"formula": "SrAs", "space_group": "P-62m", "share_of_atoms": 0.333, "formation_energy_eV_per_atom": -1.297, "structure_is_from": "the Materials Project"}], "energy_above_that_mixture_meV_per_atom": 10}, "notes_on_the_results": {"notes": ["With a gap as narrow as this crystal's, r²SCAN+rVV10 can put the wrong valley lowest, as it does in Ge.", "Through its 2 As and 4 P, each Sr shares edges with 12 Sr, and corners with 6 Sr (Sr–P/As–Sr 167 to 168°).", "The formation energy is relative to fcc Sr (ferromagnetic in r²SCAN+rVV10, unlike the real metal; the moments lower that metal by about 8 meV per Sr atom), grey As and black P (measured enthalpies usually start from red P or else from white P, which lies higher).", "The relaxed crystal is itself among the listed phases, one from OQMD.", "No moments survive from a start with parallel spins.", "The band gap is indirect, from Γ to A. The least direct gap lies at A.", "At its size, the gap in r²SCAN+rVV10 is typically 20 to 40% too narrow, by our tests, and can be under half the real one."]}, "run_times": {"relaxation_and_ground_state": ["The learned potential PET-MAD, first guess at the structure, which DFT may not use (12 atoms): 13 s on 4 vCPUs (AMD EPYC).", "r²SCAN+rVV10 single point, 2 runs (12 atoms): 18 s (36 k-points, spin-polarised) and 39 s (150 k-points) on 4 vCPUs (Intel Xeon).", "r²SCAN+rVV10 relaxation (12 atoms, 80 k-points, 5 steps): 11 s on 16 vCPUs (AMD EPYC).", "r²SCAN+rVV10 single point with band energies, 3 runs (12 atoms, 80 k-points): from 8 s (bands at 10 k-points) to 33 s (bands at 64 k-points) on 4 vCPUs, summing to 71 s.", "Together these used 12 vCPU-minutes."]}}